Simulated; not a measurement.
{"formula": "Na6IF12", "space_group": "R-3", "property": "magnetic ground state among collinear orders", "method": {"name": "r²SCAN", "program": "dft", "known_error": "On oxides and halides that come out as metals without a U in our tests, it told rightly whether a magnet has a net moment or is an antiferromagnet in 25 of 44, and gave moments to 32 of 38 that have no magnetic order. Its competing phases and elements may have used any of our builds. Put on one zero, their energies agreed within 0.13 meV per atom in nine of ten, but about one magnetic run in fifty ended in another state."}, "notes": ["The moments are spins alone, and a site's is that within a sphere whose radius is about 0.4 of its atom's shortest bond.", "A label such as F1 counts that element's sites, in the structure's order.", "The values with spin–orbit coupling rest on a further run, with no atom moved and the spins started along c. All the others leave it out.", "Without a U, r²SCAN can turn an insulating oxide or halide with moments into a metal.", "r²SCAN can give a metal moments that are too large, or that the real one lacks, and can choose the wrong order."], "caution": "Some of these results are doubtful; see the notes after them.", "values": {"magnetic_order": "ferromagnetic", "kind_of_order_is_decided_in_this_method": false, "net_moment_μB_per_formula_unit": 1.0, "magnetisation_T": 0.042, "site_moments_μB": {"I": 0.08, "F1": 0.05, "F2": 0.1}, "spin_polarisation_at_fermi_level_percent": -91, "whole_band_gap_of_the_insulating_spin_eV": 4.6, "with_spin_orbit": {"net_spin_moment_μB_per_formula_unit": 1.0}, "without_it_on_the_same_k_points": {"net_spin_moment_μB_per_formula_unit": 1.0}, "list_of_orders": [{"order": "parallel spins", "energy_meV_per_magnetic_atom": 0}, {"order": "no moments", "energy_meV_per_magnetic_atom": 14.6}]}, "structure": {"cell": {"a": 9.977, "c": 9.764}, "sites": [["Na", "18f", 0.0013, 0.2233, 0.6155], ["I", "3a", 0, 0, 0], ["F", "18f", -0.001, 0.2202, 0.3872], ["F", "18f", 0.0033, 0.1589, 0.8851]], "relaxed_in": "r²SCAN", "starting_structure": "a calculated one from the Alexandria database"}, "ground_state": {"method": "r²SCAN", "program": "dft", "energy_above_hull_meV_per_atom": 108}, "notes_on_the_results": {"notes": ["By their coarse meshes of k-points, the list's energies can be several meV off.", "The polarisation is averaged over about 0.1 eV, and is negative since it favours the minority spin.", "The magnetic order is undecided, since a rougher run with opposed spins, which are slight within the atomic spheres, ended near or below parallel spins and wasn't followed up. The values are for the lowest of the other states.", "No state is clearly lower than this one, of those found from seven collinear starts. The list's distances and energies, per magnetic atom, are from rougher runs with fewer k-points, on the structure relaxed from parallel spins. With the two compared states relaxed and with the full k-points, the best other state lies 13.2 meV per magnetic atom higher. One rougher run, whose opposed spins are slight within the atomic spheres, ended 0.4 meV per magnetic atom above parallel spins, and isn't counted among the other states. So parallel spins may lead by less or not at all. The atoms that count as magnetic here are all of the I and half of the F.", "The ground state's Fermi level lies about 0.1 eV below a gap of about 4.3 eV, with 1 hole between them for every 19 atoms. It is a half-metal, with its gap in the majority spin. The polarisation's average reaches an edge of that gap, so the polarisation isn't a half-metal's 100% in the other spin, and the crystal may only be near one."]}}